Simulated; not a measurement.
{"formula": "KCoF3", "space_group": "Pm-3m", "property": "the electronic and static permittivities, Born charges and optical vibrations at Γ", "method": {"name": "the dielectric response, starting from the crystal as relaxed in r²SCAN+U (U = 2.3 eV on Co)", "program": "our DFT code", "run_in": "r²SCAN+U, with HSE06's ε∞", "as_run": ["Our DFT code calculated the vibrations at Γ and the Born charges in r²SCAN+U, from the forces and the Berry phases with atoms moved, for the relaxed crystal, in its magnetic order and averaged over that order's domains. Perturbation theory here doesn't take that functional with spin, so the electronic permittivity is HSE06's, on the same structure. In our tests HSE06's electronic permittivity was 5% below the measured one in MnO, and 7 to 25% below PBEsol+U's in four oxides."], "by_quantity": ["birefringence: HSE06, on the structure from r²SCAN+U, of the electrons alone, at long wavelengths; in size", "electronic permittivity: HSE06, on the structure from r²SCAN+U", "refractive index: HSE06, on the structure from r²SCAN+U, of the electrons alone, at long wavelengths"], "in_general": "Perturbation theory gives the electronic permittivity and, except in most magnets, the Born charges. Where it can't take the ground state's functional, another stands in. Harmonic vibrations give the ions' part. Against measurements, r²SCAN's electronic permittivity was typically 5% off (HSE06's 2%), at worst 31% high or 66% low, and the top frequency 3%. Across 120 crystals, r²SCAN's static permittivity was typically 4% off below 20, and 21% above. Our DFT code gives the electrons' response and force constants. A repeat uses VASP. Our own scripts take slopes where runs give only forces or Berry phases, impose symmetry and sum rules, find the modes, and apply Gonze and Lee's formulas."}, "notes": ["Our DFT code calculated the vibrations at Γ and the Born charges in r²SCAN+U, from the forces and the Berry phases with atoms moved, for the relaxed crystal, in its magnetic order and averaged over that order's domains. Perturbation theory here doesn't take that functional with spin, so the electronic permittivity is HSE06's, on the same structure. In our tests HSE06's electronic permittivity was 5% below the measured one in MnO, and 7 to 25% below PBEsol+U's in four oxides."], "values": {"electronic_permittivity": "2.25 (in HSE06, on the structure from r²SCAN+U)", "static_permittivity": 7.1, "refractive_index": "1.5 (in HSE06, on the structure from r²SCAN+U)", "birefringence": "0 (in HSE06, on the structure from r²SCAN+U)", "lowest_optical_vibration_at_Γ_in_cm⁻¹": "128 (in r²SCAN+U)", "highest_vibration_at_Γ_without_the_longitudinal_shift_in_cm⁻¹": "443 (in r²SCAN+U)", "highest_vibration_at_Γ_with_the_longitudinal_shift_in_cm⁻¹": 527}, "structure": {"cell": {"a": 4.064}, "sites": [["K", "1a", 0, 0, 0], ["Co", "1b", 0.5, 0.5, 0.5], ["F", "3c", 0, 0.5, 0.5]], "relaxed_in": "r²SCAN+U (U = 2.3 eV on Co)", "starting_structure": "a measured one from the Crystallography Open Database"}, "notes_on_the_results": {"notes": ["Electronic permittivity ε∞, with the ions held: 2.25. Well below the gap and above the vibrations, the mean gives a refractive index of 1.500.", "Born charges in e, as means over directions: K +1.19, Co +2.24, F −1.14 (principal values −1.77, −0.83 and −0.83).", "Static permittivity, with the ions free and the cell held: 7.11. Of the 4.86 that the ions add to the mean, 2.43 comes from the vibration at 128 cm⁻¹ (kinetic energy 75% K, 14% F and 11% Co), 1.70 from that at 217 cm⁻¹ (65% F and 35% Co) and 0.73 from that at 443 cm⁻¹ (84% F and 16% Co). The polar vibrations' mean frequency, weighted by what each adds and taken over inverse squares, is 160 cm⁻¹.", "Optical vibrations at Γ, without the longitudinal shift, in cm⁻¹: 128* (×3), 167 (×3), 217* (×3), 443* (×3). Those marked * are infrared-active. The lowest one's kinetic energy is 75% K, 14% F and 11% Co, and the highest one's 84% F and 16% Co. With the field that a long polar wave brings, the highest frequency in any direction is 527 cm⁻¹, and that vibration's kinetic energy is 76% F and 22% Co.", "For comparison, the crystal was relaxed again and calculated wholly in PBEsol, with a U of 3.32 eV on Co. Its volume there is 0.5% smaller, and its space group is Imma. That gives a mean electronic permittivity of 2.56 and a static one of 8.33, with the lowest vibration at 35 cm⁻¹."]}, "run_times": {"this_calculation": ["Our DFT code, r²SCAN+U finite-difference Γ-point phonons with their ground state (10 atoms, 4×4×4 k-mesh, spin-polarised): 2.5 min on 16 vCPUs (AMD EPYC).", "Our DFT code, r²SCAN+U single point with Berry-phase polarisation, 5 runs (10 atoms, 4×4×4 k-mesh, spin-polarised): 41 to 88 s each on 4 vCPUs (Intel Xeon), summing to 5.1 min.", "Our DFT code, HSE06 single point (10 atoms, 16 k-points, spin-polarised): 10 s on 16 vCPUs (AMD EPYC).", "Our DFT code, HSE06 DFPT permittivity and Born charges with their ground state (10 atoms, 16 k-points, spin-polarised): 64 s on 16 vCPUs (AMD EPYC).", "Our DFT code, PBEsol+U single point, 8 runs (10 atoms, spin-polarised): from 4 s (48 k-points, light settings) to 69 s (4×4×4 k-mesh) on 4 vCPUs (AMD EPYC), summing to 2.1 min.", "Our DFT code, PBEsol+U search for the lowest filling of the orbitals, 3 runs (10 atoms, 16 k-points, spin-polarised, light settings): 3 to 39 s each on 4 vCPUs (AMD EPYC), summing to 59 s.", "Our DFT code, PBEsol+U relaxation (10 atoms, 4×4×4 k-mesh, spin-polarised, 7 steps): 65 s on 4 vCPUs (AMD EPYC).", "Our DFT code, PBEsol+U relaxation, 2 runs (10 atoms, spin-polarised): 16 s (4×4×4 k-mesh, 6 steps) and 31 s (300 k-points, 2 steps) on 16 vCPUs (AMD EPYC).", "Our DFT code, PBEsol+U single point with band energies, 2 runs (10 atoms, 300 k-points, spin-polarised): 8 s (bands at 78 k-points) and 9 s (bands at 136 k-points) on 16 vCPUs (AMD EPYC).", "Our DFT code, PBEsol+U single point with band energies (10 atoms, 300 k-points, bands at 11 k-points, spin-polarised): 21 s on 4 vCPUs (AMD EPYC).", "Our DFT code, PBEsol+U DFPT Γ-point phonons, permittivity and Born charges with their ground state (10 atoms, 4×4×4 k-mesh, spin-polarised): 64 s on 16 vCPUs (AMD EPYC).", "Together these used 2.2 vCPU-hours."]}}